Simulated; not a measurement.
{"formula": "Ca2RhIrSb2", "space_group": "Ibam", "property": "orbital make-up of the electronic states", "method": {"name": "r²SCAN, with Löwdin's projections of the states", "program": "our DFT code", "known_error": "In our tests on 61 crystals, our DFT code and VASP agreed within 0.05 eV on a centre and 1 point on a share nine times in ten, but another choice of orbitals often changes a share by 10 to 60% of itself, and typically moves a centre by 0.1 eV, or by 0.3 for an early metal's d and 0.7 for a metal's p."}, "notes": ["Our DFT code projects the states on free atoms' orbitals, made orthogonal by Löwdin's method, and our own script averages over energy, so counts and shares are approximate.", "A shell's centre is the mean energy of the middle 80% of its filled states, over all its element's atoms, and its marks are the means around their 10% and 90% points. Its count includes its share of the bonds, so a formally empty shell has one too.", "Energies are from the Fermi level, and states are counted down to −12 eV, or −17 for Sb 5s and Sb 5p. A shell may have gaps between its marks, so its centre is a mean and needn't be a level. Weight in a distant band can pull a mark far out, and the centre too.", "Densities of states are of both spins, and are converged to about 5%, except beside narrow peaks and in dips. Those at the Fermi level are averaged over about 0.1 eV, so beside a steep edge they take in its tail.", "The rest of the states lies in shells that aren't named, such as most elements' outer s, or in no orbital, as between the atoms. Most metals' empty p shells aren't projected on, so their neighbours' counts and shares take in part of that weight.", "The empty d shell of Ca is projected on for the shares, and not for the counts.", "The d shell of Ca is wide enough to take in part of the neighbours' states, so its weight at the Fermi level can be too high.", "These states are calculated without spin–orbit coupling, which would split Ir 5d and Sb 5p."], "caution": "The crystal's structure or ground state is in some doubt; see the notes after the results.", "structure": {"cell": {"a": 6.144, "b": 14.361, "c": 6.172}, "sites": [["Ca", "8j", 0.247, 0.3444, 0], ["Rh", "4a", 0, 0, 0.25], ["Ir", "4b", 0.5, 0, 0.25], ["Sb", "8j", 0.2474, 0.1099, 0]], "relaxed_in": "r²SCAN", "starting_structure": "a calculated one from the Alexandria database"}, "values": {"filled_shells": {"Rh 4d": {"electrons_per_atom": 8.6, "centre_eV": -2.73, "lower_mark_eV": -4.7, "upper_mark_eV": -1.2}, "Ir 5d": {"electrons_per_atom": 8.3, "centre_eV": -3.05, "lower_mark_eV": -5.0, "upper_mark_eV": -1.3}, "Sb 5s": {"electrons_per_atom": 1.7, "centre_eV": -10.32, "lower_mark_eV": -11.1, "upper_mark_eV": -6.2}, "Sb 5p": {"electrons_per_atom": 4.0, "centre_eV": -3.71, "lower_mark_eV": -5.6, "upper_mark_eV": -0.8}}, "states_at_the_fermi_level_per_eV_per_atom": 0.48, "mean_states_per_eV_per_atom_in_ranges_from_the_fermi_level": {"−1.5 to 0 eV": 0.49, "−0.3 to 0 eV": 0.48, "0 to 0.3 eV": 0.66, "0 to 1.5 eV": 0.5}, "shares_at_the_fermi_level_percent": {"Sb 5p": 26, "Rh 4d": 24, "Ca 3d": 23, "Ir 5d": 17, "Sb 5s": 1, "the rest": 9}, "states_at_the_fermi_level_per_eV_per_atom_of_its_element": {"Ca 3d": 0.34, "Rh 4d": 0.69, "Ir 5d": 0.5, "Sb 5s": 0.013, "Sb 5p": 0.38}}, "ground_state": {"method": "r²SCAN", "program": "our DFT code", "energy_above_hull_meV_per_atom": 88, "magnetic_order": "antiferromagnetic", "kind_of_order_is_decided_in_this_method": false}, "notes_on_the_results": {"notes": ["Within 1.5 eV of the Fermi level the density of states, per eV and atom and averaged over about 0.1 eV, is highest (1.10) at +0.40 eV. It stays above half of that from +0.12 to +0.62 eV. Within 1.5 eV of the Fermi level it is lowest (0.19) at +0.95 eV.", "The remaining notes are on the crystal's structure and ground state.", "The magnetic order is undecided, since the lowest states are too close to rank with confidence. DFT often gives a metal weak moments that the real one lacks, so this one's may not be real."]}, "run_times": {"this_property": ["Our DFT code, r²SCAN single point with density of states, 2 runs (24 atoms, 6×6×6 k-mesh, 12×12×12 k-mesh for the density of states, spin-polarised): 7.8 to 12 min each on 16 vCPUs (AMD EPYC).", "Of these, the runs added for the analysis of the shells (methods run: r²SCAN) used 3.1 vCPU-hours.", "Of these, the runs added for the analysis of the Fermi level (methods run: r²SCAN) used 2.1 vCPU-hours.", "A calculation may also rest on runs that weren't added for it."]}}